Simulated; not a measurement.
{"formula": "SrLaTcN4", "space_group": "P2_1/m", "property": "effective masses", "method": {"name": "r²SCAN without spin–orbit coupling or phonons, as the bare bands' conductivity masses, averaged over each edge's carriers at 300 K", "program": "The DFT code and BoltzTraP2 26.3.1", "known_error": "We have no test on bands as narrow as its holes', whose masses depend strongly on the functional, and whose real carriers often hop as small polarons, while in our tests the electrons' masses of 12 semiconductors were 8% off HSE06's."}, "notes": ["A carrier's mass is the harmonic mean over directions.", "The distance to the next band is the least at one k-point, among the states within 0.1 eV of the edge.", "Coordinates of k are in the reciprocal axes of the conventional cell.", "The remaining notes are on the crystal's structure and ground state.", "The gap in r²SCAN is typically 20 to 30% too narrow, by our tests."], "structure": {"cell": {"a": 6.074, "b": 5.805, "c": 7.159, "beta": 107.26}, "sites": [["Sr", "2e", 0.2125, 0.25, 0.4284], ["La", "2e", 0.2838, 0.25, 0.9512], ["Tc", "2e", 0.7391, 0.25, 0.8042], ["N", "2e", 0.9142, 0.25, 0.0538], ["N", "2e", 0.9348, 0.25, 0.6574], ["N", "4f", 0.4514, 0.5052, 0.2359]], "relaxed_in": "r²SCAN", "starting_structure": "a calculated one from the Alexandria database"}, "values": {"electron_mass_mₑ": 1.4, "electron_masses_by_direction_mₑ": {"along b": 0.98, "at 3° from c": 1.0, "at 3° from the normal to the bc plane": 6.3}, "electron_density_of_states_mass_mₑ": 2.5, "effective_density_of_conduction_states_at_300_K_per_cm3": 9.8e+19, "conduction_bottom_at": "near k = (0.19, 0, 0)", "distance_to_the_next_conduction_band_eV": 0.34, "hole_mass_mₑ": 7.0, "hole_masses_by_direction_mₑ": {"at 11° from [10−1]": 6.3, "along b": 6.6, "at 20° from [101]": 8.5}, "hole_density_of_states_mass_mₑ": 7.9, "effective_density_of_valence_states_at_300_K_per_cm3": 5.6e+20, "valence_top_at": "zone-boundary point k = (0.5, 0, 0)", "distance_to_the_next_valence_band_eV": 0.0}, "ground_state": {"method": "r²SCAN", "program": "dft", "energy_above_hull_meV_per_atom": 0, "magnetic_order": "none"}, "run_times": {"this_property": ["r²SCAN single point with band energies, 5 runs (14 atoms, 40 k-points): from 13 s (bands at 77 k-points) to 26 s (bands at 320 k-points) on 16 vCPUs (Intel Xeon), summing to 1.9 min.", "r²SCAN single point with band energies (14 atoms, 40 k-points, bands at 2 k-points): 6 s on 4 vCPUs (AMD EPYC).", "BoltzTraP2, band interpolation and Boltzmann transport (14 atoms, 6 bands, 589 irreducible k-points): 10 s on 4 vCPUs (Intel Xeon).", "Together these used 31 vCPU-minutes."]}}